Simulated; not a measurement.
{"formula": "Rb6MgS4", "space_group": "P6_3mc", "property": "electric field gradients and quadrupole couplings", "method": {"name": "r²SCAN+rVV10", "program": "dft", "known_error": "In our tests on 74 crystals, 83 quadrupole couplings of various elements lay typically 10% from the measured ones, and within 25% four times in five, though small ones can be far off."}, "notes": ["The gradients are for atoms at rest. Vzz is the tensor's principal value of largest size. A coupling is the size of eQVzz/h, for the isotope's tabulated quadrupole moment Q (Stone, IAEA, INDC(NDS)-0833, 2021). A site's number counts its element's sites in the structure's order.", "The remaining notes are on the crystal's structure and ground state.", "The gap in r²SCAN+rVV10 is typically 20 to 30% too narrow, by our tests."], "structure": {"cell": {"a": 10.242, "c": 7.921}, "sites": [["Rb", "6c", 0.1465, 0.8535, 0], ["Rb", "6c", 0.4709, 0.5291, 0.3157], ["Mg", "2b", "1/3", "2/3", 0.7029], ["S", "2b", "1/3", "2/3", 0.0181], ["S", "6c", 0.1989, 0.8011, 0.6056]], "relaxed_in": "r²SCAN+rVV10", "starting_structure": "a calculated one from the Alexandria database"}, "values": {"sites": {"Rb1": {"Vzz_1e21_V_per_m2": 5.08, "asymmetry": 0.57, "isotope": "87Rb", "quadrupole_coupling_size_MHz": 16.4, "highest_NQR_line_MHz": 8.64}, "Rb2": {"Vzz_1e21_V_per_m2": -4.97, "asymmetry": 0.01, "isotope": "87Rb", "quadrupole_coupling_size_MHz": 16.0, "highest_NQR_line_MHz": 8.01}, "Mg": {"Vzz_1e21_V_per_m2": 0.048, "asymmetry": 0.0, "Vzz_axis": "along c (towards a neighbouring S)", "isotope": "25Mg", "quadrupole_coupling_size_MHz": 0.23, "highest_NQR_line_MHz": 0.069}, "S1": {"Vzz_1e21_V_per_m2": 1.53, "asymmetry": 0.0, "isotope": "33S", "quadrupole_coupling_size_MHz": 2.57, "highest_NQR_line_MHz": 1.29}, "S2": {"Vzz_1e21_V_per_m2": 2.7, "asymmetry": 0.3, "isotope": "33S", "quadrupole_coupling_size_MHz": 4.53, "highest_NQR_line_MHz": 2.3}}}, "ground_state": {"method": "r²SCAN+rVV10", "program": "dft", "energy_above_hull_meV_per_atom": 0, "magnetic_order": "none"}, "run_times": {"this_property": ["r²SCAN+rVV10 single point with electric field gradients (22 atoms, 80 k-points): 13 s on 16 vCPUs (AMD EPYC)."]}}